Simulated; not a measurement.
{"material": "amorphous Hf₀.₆Mg₀.₄O₁.₆ on 4H-SiC", "family": "amorphous insulators on GaN and silicon carbide", "design": {"channel": "4H-SiC", "host": "Hf", "guest": "Mg", "share": 0.4, "nitrogen": 0}, "what": "one periodic stack of amorphous Hf₀.₆Mg₀.₄O₁.₆ and 4H-SiC(0001), with two interfaces", "formula": "Hf24Mg16C120H24O76Si120", "method": "Quenched from the melt with the learned potential PET-MAD, and partly relaxed in r²SCAN with the channel's inner planes held. The barriers use this stack's line-up, HSE06 edges for the channel, and dielectric-dependent PBE0 edges for the vibrating glass. The channel is two mirrored halves, whose backs are capped with hydrogen and face each other across a gap.", "check_against_measurements": {"summary": "Barriers for holes were compared with 18 photoemission values from three groups, mostly of simple oxides on GaN. A change of insulator within one group's values was 0.63 eV off, against 1.03 eV for predicting no change, but among the metal oxides alone it was hardly better than predicting no change. Barriers for electrons failed the same check (1.6 eV off, no better than no change), and oxynitrides, the interface's own dipole and the other properties are unchecked.", "properties": {"barrier for holes": {"bar": "missed, with an error in a change of 0.63 eV, where 0.5 was allowed and predicting no change gives 1.03", "least_change_taken_as_resolved": "0.65 eV"}}, "failed": {"barrier for electrons": "an error in a change of 1.63 eV, against a bar of 0.50 and 1.60 for predicting no change"}}, "known_limit": "Against 12 measured cases on GaN and SiC, ten of this method's conduction edges were within about 0.8 eV, as often high as low. MgO's was about 3 eV too low, and that of an oxide of Al and Ti 1.5 eV too high. So a change in the barrier for electrons between insulators was no better than predicting none.", "caveats": ["By our own rule, a cell is partly crystallised if its cations' strongest Bragg peak is over half a perfect crystal's. Glassy ones have 0.15 to 0.4 of it, and some lie between.", "The hybrid's gaps of these glasses can miss those of real films by about 2 eV either way. Silica's is 9.9 eV against a measured 8.9 (Afanas'ev and Stesmans, 2000), and MgO's barriers on GaN are 2.3 eV for holes and 0.1 for electrons, against a measured 1.2 and 2.8 (Supardan and colleagues, 2019)."], "against_photoemission": "This very pair wasn't compared. In the check's HfO₂ on 4H-SiC, the insulator's conduction edge over the channel's valence edge is 0.23 eV above one group's measured value, and the barrier for holes is 0.57 eV above one group's measured value. This design may miss by another amount.", "quench_ps": 13.8, "partly_crystallised": false, "strongest_bragg_peak_of_the_cations": 0.305, "barriers_ev": {"electrons": 1.061, "holes": 2.037}, "r2scan_gap_at_one_k_point_ev": 2.967, "largest_force_left_ev_angstrom": 0.102, "structure_from_learned_potential": {"lattice_angstrom": [[9.228, 5.328, 0.0], [-9.228, 5.328, 0.0], [0.0, 0.0, 43.558]], "sites_fractional": [["Si", 0.9973, 0.4958, 0.6301], ["Si", 0.1671, 0.8315, 0.6287], ["Si", 0.9991, 0.9993, 0.628], ["Si", 0.1651, 0.3324, 0.6303], ["Si", 0.3345, 0.6645, 0.6304], ["Si", 0.331, 0.1638, 0.6285], ["Si", 0.4989, 0.4975, 0.6296], ["Si", 0.666, 0.8333, 0.6283], ["Si", 0.4979, 0.9957, 0.6294], ["Si", 0.6616, 0.33, 0.6298], ["Si", 0.832, 0.6657, 0.631], ["Si", 0.8331, 0.1639, 0.6292], ["C", 0.1659, 0.6638, 0.6158], ["C", 0.3333, 0.9986, 0.6146], ["C", 0.1657, 0.1662, 0.6149], ["C", 0.3326, 0.498, 0.6155], ["C", 0.4987, 0.8315, 0.6146], ["C", 0.4976, 0.3312, 0.6148], ["C", 0.6658, 0.665, 0.6155], ["C", 0.8332, 0.9993, 0.6143], ["C", 0.6657, 0.1645, 0.6157], ["C", 0.8303, 0.4981, 0.6163], ["C", 0.999, 0.8313, 0.6154], ["C", 0.9982, 0.3306, 0.6149], ["Si", 0.1666, 0.6659, 0.5719], ["Si", 0.3335, 0.9998, 0.5712], ["Si", 0.1665, 0.167, 0.5713], ["Si", 0.333, 0.4997, 0.5718], ["Si", 0.4995, 0.8329, 0.5714], ["Si", 0.4996, 0.3331, 0.5713], ["Si", 0.6665, 0.6662, 0.5717], ["Si", 0.8334, 0.0002, 0.571], ["Si", 0.6666, 0.1664, 0.5717], ["Si", 0.8327, 0.4997, 0.5721], ["Si", 0.9995, 0.8326, 0.5715], ["Si", 0.9997, 0.3328, 0.5716], ["C", 0.1667, 0.5, 0.557], ["C", 0.3333, 0.8333, 0.557], ["C", 0.1667, 1.0, 0.557], ["C", 0.3333, 0.3333, 0.557], ["C", 0.5, 0.6667, 0.557], ["C", 0.5, 0.1667, 0.557], ["C", 0.6667, 0.5, 0.557], ["C", 0.8333, 0.8333, 0.557], ["C", 0.6667, 1.0, 0.557], ["C", 0.8333, 0.3333, 0.557], ["C", 0.0, 0.6667, 0.557], ["C", 0.0, 0.1667, 0.557], ["Si", 0.1667, 0.5, 0.5135], ["Si", 0.3333, 0.8333, 0.5135], ["Si", 0.1667, 1.0, 0.5135], ["Si", 0.3333, 0.3333, 0.5135], ["Si", 0.5, 0.6667, 0.5135], ["Si", 0.5, 0.1667, 0.5135], ["Si", 0.6667, 0.5, 0.5135], ["Si", 0.8333, 0.8333, 0.5135], ["Si", 0.6667, 1.0, 0.5135], ["Si", 0.8333, 0.3333, 0.5135], ["Si", 0.0, 0.6667, 0.5135], ["Si", 0.0, 0.1667, 0.5135], ["C", 0.1667, 0.6667, 0.4991], ["C", 0.3333, 0.0, 0.4991], ["C", 0.1667, 0.1667, 0.4991], ["C", 0.3333, 0.5, 0.4991], ["C", 0.5, 0.8333, 0.4991], ["C", 0.5, 0.3333, 0.4991], ["C", 0.6667, 0.6667, 0.4991], ["C", 0.8333, 0.0, 0.4991], ["C", 0.6667, 0.1667, 0.4991], ["C", 0.8333, 0.5, 0.4991], ["C", 0.0, 0.8333, 0.4991], ["C", 0.0, 0.3333, 0.4991], ["Si", 0.1667, 0.6667, 0.4557], ["Si", 0.3333, 0.0, 0.4557], ["Si", 0.1667, 0.1667, 0.4557], ["Si", 0.3333, 0.5, 0.4557], ["Si", 0.5, 0.8333, 0.4557], ["Si", 0.5, 0.3333, 0.4557], ["Si", 0.6667, 0.6667, 0.4557], ["Si", 0.8333, 0.0, 0.4557], ["Si", 0.6667, 0.1667, 0.4557], ["Si", 0.8333, 0.5, 0.4557], ["Si", 0.0, 0.8333, 0.4557], ["Si", 0.0, 0.3333, 0.4557], ["C", 1.0, 0.5, 0.4414], ["C", 0.1667, 0.8333, 0.4414], ["C", 0.0, 0.0, 0.4414], ["C", 0.1667, 0.3333, 0.4414], ["C", 0.3333, 0.6667, 0.4414], ["C", 0.3333, 0.1667, 0.4414], ["C", 0.5, 0.5, 0.4414], ["C", 0.6667, 0.8333, 0.4414], ["C", 0.5, 1.0, 0.4414], ["C", 0.6667, 0.3333, 0.4414], ["C", 0.8333, 0.6667, 0.4414], ["C", 0.8333, 0.1667, 0.4414], ["Si", 1.0, 0.5, 0.3979], ["Si", 0.1667, 0.8333, 0.3979], ["Si", 0.0, 0.0, 0.3979], ["Si", 0.1667, 0.3333, 0.3979], ["Si", 0.3333, 0.6667, 0.3979], ["Si", 0.3333, 0.1667, 0.3979], ["Si", 0.5, 0.5, 0.3979], ["Si", 0.6667, 0.8333, 0.3979], ["Si", 0.5, 1.0, 0.3979], ["Si", 0.6667, 0.3333, 0.3979], ["Si", 0.8333, 0.6667, 0.3979], ["Si", 0.8333, 0.1667, 0.3979], ["C", 0.1667, 0.6667, 0.3834], ["C", 0.3333, 0.0, 0.3834], ["C", 0.1667, 0.1667, 0.3834], ["C", 0.3333, 0.5, 0.3834], ["C", 0.5, 0.8333, 0.3834], ["C", 0.5, 0.3333, 0.3834], ["C", 0.6667, 0.6667, 0.3834], ["C", 0.8333, 0.0, 0.3834], ["C", 0.6667, 0.1667, 0.3834], ["C", 0.8333, 0.5, 0.3834], ["C", 0.0, 0.8333, 0.3834], ["C", 0.0, 0.3333, 0.3834], ["H", 0.1667, 0.6667, 0.3589], ["H", 0.3333, 0.0, 0.3589], ["H", 0.1667, 0.1667, 0.3589], ["H", 0.3333, 0.5, 0.3589], ["H", 0.5, 0.8333, 0.3589], ["H", 0.5, 0.3333, 0.3589], ["H", 0.6667, 0.6667, 0.3589], ["H", 0.8333, 0.0, 0.3589], ["H", 0.6667, 0.1667, 0.3589], ["H", 0.8333, 0.5, 0.3589], ["H", 0.0, 0.8333, 0.3589], ["H", 0.0, 0.3333, 0.3589], ["Si", 0.0011, 0.5028, 0.0013], ["Si", 0.1715, 0.8366, 0.0001], ["Si", 0.0076, 0.0065, 0.0001], ["Si", 0.1699, 0.3381, 0.9987], ["Si", 0.3363, 0.6695, 0.9999], ["Si", 0.3393, 0.1733, 0.001], ["Si", 0.5063, 0.5038, 0.9994], ["Si", 0.6717, 0.8365, 0.9977], ["Si", 0.5025, 0.0048, 0.9992], ["Si", 0.6704, 0.3383, 0.0012], ["Si", 0.8371, 0.6689, 1.0], ["Si", 0.8358, 0.1694, 0.0001], ["C", 0.1706, 0.6697, 0.0146], ["C", 0.3366, 0.0037, 0.0143], ["C", 0.1709, 0.1724, 0.0143], ["C", 0.3378, 0.5033, 0.0134], ["C", 0.5042, 0.8371, 0.0129], ["C", 0.5044, 0.3386, 0.015], ["C", 0.6706, 0.6709, 0.0137], ["C", 0.837, 0.0018, 0.0134], ["C", 0.6688, 0.1691, 0.0142], ["C", 0.8361, 0.5036, 0.0154], ["C", 0.0041, 0.837, 0.0136], ["C", 0.0028, 0.3355, 0.0143], ["Si", 0.1676, 0.6673, 0.0579], ["Si", 0.334, 0.0005, 0.0578], ["Si", 0.1671, 0.1678, 0.0578], ["Si", 0.334, 0.5004, 0.0574], ["Si", 0.5009, 0.8339, 0.0572], ["Si", 0.5007, 0.3346, 0.0581], ["Si", 0.6672, 0.6675, 0.0574], ["Si", 0.8337, 0.9999, 0.0574], ["Si", 0.6668, 0.1669, 0.0577], ["Si", 0.8336, 0.5006, 0.0583], ["Si", 0.0006, 0.834, 0.0576], ["Si", 0.0005, 0.3334, 0.0577], ["C", 0.1667, 0.5, 0.0721], ["C", 0.3333, 0.8333, 0.0721], ["C", 0.1667, 1.0, 0.0721], ["C", 0.3333, 0.3333, 0.0721], ["C", 0.5, 0.6667, 0.0721], ["C", 0.5, 0.1667, 0.0721], ["C", 0.6667, 0.5, 0.0721], ["C", 0.8333, 0.8333, 0.0721], ["C", 0.6667, 1.0, 0.0721], ["C", 0.8333, 0.3333, 0.0721], ["C", 0.0, 0.6667, 0.0721], ["C", 0.0, 0.1667, 0.0721], ["Si", 0.1667, 0.5, 0.1156], ["Si", 0.3333, 0.8333, 0.1156], ["Si", 0.1667, 1.0, 0.1156], ["Si", 0.3333, 0.3333, 0.1156], ["Si", 0.5, 0.6667, 0.1156], ["Si", 0.5, 0.1667, 0.1156], ["Si", 0.6667, 0.5, 0.1156], ["Si", 0.8333, 0.8333, 0.1156], ["Si", 0.6667, 1.0, 0.1156], ["Si", 0.8333, 0.3333, 0.1156], ["Si", 0.0, 0.6667, 0.1156], ["Si", 0.0, 0.1667, 0.1156], ["C", 0.1667, 0.6667, 0.1301], ["C", 0.3333, 0.0, 0.1301], ["C", 0.1667, 0.1667, 0.1301], ["C", 0.3333, 0.5, 0.1301], ["C", 0.5, 0.8333, 0.1301], ["C", 0.5, 0.3333, 0.1301], ["C", 0.6667, 0.6667, 0.1301], ["C", 0.8333, 0.0, 0.1301], ["C", 0.6667, 0.1667, 0.1301], ["C", 0.8333, 0.5, 0.1301], ["C", 0.0, 0.8333, 0.1301], ["C", 0.0, 0.3333, 0.1301], ["Si", 0.1667, 0.6667, 0.1734], ["Si", 0.3333, 0.0, 0.1734], ["Si", 0.1667, 0.1667, 0.1734], ["Si", 0.3333, 0.5, 0.1734], ["Si", 0.5, 0.8333, 0.1734], ["Si", 0.5, 0.3333, 0.1734], ["Si", 0.6667, 0.6667, 0.1734], ["Si", 0.8333, 0.0, 0.1734], ["Si", 0.6667, 0.1667, 0.1734], ["Si", 0.8333, 0.5, 0.1734], ["Si", 0.0, 0.8333, 0.1734], ["Si", 0.0, 0.3333, 0.1734], ["C", 1.0, 0.5, 0.1877], ["C", 0.1667, 0.8333, 0.1877], ["C", 0.0, 0.0, 0.1877], ["C", 0.1667, 0.3333, 0.1877], ["C", 0.3333, 0.6667, 0.1877], ["C", 0.3333, 0.1667, 0.1877], ["C", 0.5, 0.5, 0.1877], ["C", 0.6667, 0.8333, 0.1877], ["C", 0.5, 1.0, 0.1877], ["C", 0.6667, 0.3333, 0.1877], ["C", 0.8333, 0.6667, 0.1877], ["C", 0.8333, 0.1667, 0.1877], ["Si", 1.0, 0.5, 0.2312], ["Si", 0.1667, 0.8333, 0.2312], ["Si", 0.0, 0.0, 0.2312], ["Si", 0.1667, 0.3333, 0.2312], ["Si", 0.3333, 0.6667, 0.2312], ["Si", 0.3333, 0.1667, 0.2312], ["Si", 0.5, 0.5, 0.2312], ["Si", 0.6667, 0.8333, 0.2312], ["Si", 0.5, 1.0, 0.2312], ["Si", 0.6667, 0.3333, 0.2312], ["Si", 0.8333, 0.6667, 0.2312], ["Si", 0.8333, 0.1667, 0.2312], ["C", 0.1667, 0.6667, 0.2457], ["C", 0.3333, 0.0, 0.2457], ["C", 0.1667, 0.1667, 0.2457], ["C", 0.3333, 0.5, 0.2457], ["C", 0.5, 0.8333, 0.2457], ["C", 0.5, 0.3333, 0.2457], ["C", 0.6667, 0.6667, 0.2457], ["C", 0.8333, 0.0, 0.2457], ["C", 0.6667, 0.1667, 0.2457], ["C", 0.8333, 0.5, 0.2457], ["C", 0.0, 0.8333, 0.2457], ["C", 0.0, 0.3333, 0.2457], ["H", 0.1667, 0.6667, 0.2703], ["H", 0.3333, 0.0, 0.2703], ["H", 0.1667, 0.1667, 0.2703], ["H", 0.3333, 0.5, 0.2703], ["H", 0.5, 0.8333, 0.2703], ["H", 0.5, 0.3333, 0.2703], ["H", 0.6667, 0.6667, 0.2703], ["H", 0.8333, 0.0, 0.2703], ["H", 0.6667, 0.1667, 0.2703], ["H", 0.8333, 0.5, 0.2703], ["H", 0.0, 0.8333, 0.2703], ["H", 0.0, 0.3333, 0.2703], ["O", 0.896, 0.8847, 0.9106], ["Mg", 0.4741, 0.6344, 0.696], ["Mg", 0.84, 0.168, 0.7526], ["Mg", 0.8139, 0.4271, 0.75], ["Hf", 0.8239, 0.9689, 0.6974], ["O", 0.4962, 0.9917, 0.6678], ["O", 0.6859, 0.0162, 0.7222], ["O", 0.3092, 0.5117, 0.9088], ["O", 0.6335, 0.6161, 0.9044], ["O", 0.2643, 0.1577, 0.7216], ["O", 0.1581, 0.3338, 0.6677], ["Hf", 0.8064, 0.6602, 0.7138], ["O", 0.5479, 0.0942, 0.7833], ["O", 0.7499, 0.0977, 0.9052], ["Mg", 0.3018, 0.5229, 0.7565], ["Hf", 0.8672, 0.0365, 0.9307], ["Hf", 0.9095, 0.8897, 0.7706], ["O", 0.9243, 0.8811, 0.8168], ["O", 0.8273, 0.1612, 0.9625], ["Mg", 0.5788, 0.8401, 0.7491], ["O", 0.1369, 0.5313, 0.8503], ["O", 0.6743, 0.8361, 0.9593], ["O", 0.1309, 0.5042, 0.73], ["O", 0.3448, 0.1861, 0.9638], ["O", 0.0487, 0.1837, 0.9092], ["Hf", 0.4537, 0.3284, 0.7003], ["O", 0.399, 0.4542, 0.7249], ["O", 0.3348, 0.6667, 0.9613], ["O", 0.3353, 0.4517, 0.843], ["O", 0.4701, 0.0392, 0.8951], ["O", 0.3481, 0.6721, 0.6677], ["Mg", 0.4516, 0.9019, 0.8066], ["O", 0.6521, 0.4577, 0.724], ["Hf", 0.6707, 0.2539, 0.8134], ["O", 0.0101, 0.4051, 0.8986], ["O", 0.8335, 0.6705, 0.6689], ["O", 0.6818, 0.7649, 0.7201], ["O", 0.192, 0.7012, 0.9076], ["O", 0.4419, 0.5185, 0.7878], ["O", 0.6746, 0.8437, 0.6656], ["Hf", 0.7134, 0.4992, 0.9296], ["O", 0.6724, 0.3433, 0.9638], ["Mg", 0.3345, 0.8185, 0.6928], ["Hf", 0.5989, 0.9518, 0.8747], ["Hf", 0.5067, 0.6455, 0.8231], ["O", 0.8274, 0.3019, 0.7199], ["O", 0.2139, 0.9904, 0.9131], ["O", 0.7438, 0.8914, 0.862], ["Mg", 0.9817, 0.5648, 0.8741], ["O", 0.5204, 0.2409, 0.8418], ["O", 0.8415, 0.663, 0.9624], ["Mg", 0.5553, 0.4634, 0.7636], ["Mg", 0.007, 0.8094, 0.9348], ["O", 0.1555, 0.3218, 0.7839], ["O", 0.6998, 0.4261, 0.787], ["Hf", 0.1536, 0.9848, 0.6947], ["O", 0.4531, 0.789, 0.8464], ["O", 0.1305, 0.0109, 0.7736], ["O", 0.0032, 0.5047, 0.964], ["O", 0.9936, 0.4824, 0.6672], ["Hf", 0.1728, 0.3623, 0.8736], ["Mg", 0.3104, 0.3064, 0.8096], ["Hf", 0.8149, 0.7498, 0.8749], ["Mg", 0.8175, 0.2754, 0.8769], ["O", 0.1711, 0.3447, 0.9607], ["O", 0.2181, 0.1088, 0.8345], ["O", 0.236, 0.8908, 0.7245], ["O", 0.1797, 0.8445, 0.6666], ["O", 0.5062, 0.1694, 0.7212], ["O", 0.9568, 0.8925, 0.7205], ["O", 0.6377, 0.3121, 0.6677], ["Hf", 0.1342, 0.9017, 0.8173], ["O", 0.2829, 0.8872, 0.785], ["O", 0.873, 0.3186, 0.7842], ["O", 0.4987, 0.4908, 0.6676], ["O", 0.2011, 0.5941, 0.7869], ["O", 0.8894, 0.636, 0.9048], ["O", 0.8442, 0.4337, 0.8389], ["Hf", 0.1598, 0.6996, 0.7534], ["O", 0.4898, 0.82, 0.9113], ["O", 0.7643, 0.6778, 0.7707], ["O", 0.5218, 0.5143, 0.9611], ["O", 0.9976, 0.9991, 0.6664], ["Hf", 0.2118, 0.1681, 0.9304], ["O", 0.9762, 0.7283, 0.8503], ["Mg", 0.2676, 0.7259, 0.8638], ["O", 0.9866, 0.1669, 0.7222], ["Hf", 0.3642, 0.0739, 0.758], ["O", 0.3977, 0.2555, 0.7755], ["O", 0.4982, 0.0113, 0.961], ["O", 0.9563, 0.6232, 0.7329], ["Hf", 0.0605, 0.41, 0.809], ["O", 0.0199, 0.7079, 0.7897], ["Hf", 0.8301, 0.6082, 0.8118], ["Mg", 0.1529, 0.1974, 0.7513], ["O", 0.8285, 0.1536, 0.6681], ["O", 0.7026, 0.114, 0.8422], ["Hf", 0.3392, 0.8934, 0.9281], ["O", 0.1766, 0.8371, 0.9623], ["O", 0.3802, 0.7401, 0.7326], ["O", 0.8416, 0.024, 0.7794], ["O", 0.3146, 0.263, 0.8918], ["Hf", 0.6517, 0.1599, 0.695], ["Hf", 0.1405, 0.5089, 0.9334], ["Hf", 0.0283, 0.3628, 0.6979], ["O", 0.0112, 0.2441, 0.8426], ["Hf", 0.3555, 0.1174, 0.868], ["O", 0.7112, 0.3423, 0.9056], ["Hf", 0.4988, 0.6534, 0.9308], ["Mg", 0.6683, 0.1856, 0.9369], ["O", 0.5559, 0.8059, 0.7927], ["Mg", 0.86, 0.0384, 0.8271], ["O", 0.2823, 0.9087, 0.848], ["O", 0.6782, 0.626, 0.8379], ["O", 0.02, 0.0186, 0.9616], ["O", 0.3218, 0.1589, 0.6666]]}, "structure_after_r2scan": {"lattice_angstrom": [[9.228, 5.328, 0.0], [-9.228, 5.328, 0.0], [0.0, 0.0, 43.558]], "sites_fractional": [["Si", 0.9969, 0.4956, 0.63], ["Si", 0.1667, 0.8308, 0.6284], ["Si", 0.9987, 0.999, 0.6278], ["Si", 0.1645, 0.3322, 0.6302], ["Si", 0.3336, 0.6638, 0.6299], ["Si", 0.33, 0.1631, 0.6281], ["Si", 0.4977, 0.4972, 0.6297], ["Si", 0.6654, 0.8328, 0.6282], ["Si", 0.4971, 0.995, 0.6293], ["Si", 0.6607, 0.3297, 0.6298], ["Si", 0.8313, 0.6649, 0.6309], ["Si", 0.8328, 0.1638, 0.629], ["C", 0.1651, 0.6632, 0.6155], ["C", 0.3328, 0.998, 0.6144], ["C", 0.1651, 0.1659, 0.6147], ["C", 0.332, 0.4975, 0.6153], ["C", 0.4982, 0.8311, 0.6144], ["C", 0.497, 0.331, 0.6148], ["C", 0.6652, 0.6644, 0.6155], ["C", 0.8328, 0.999, 0.6141], ["C", 0.6651, 0.1643, 0.6157], ["C", 0.8299, 0.4975, 0.6162], ["C", 0.9985, 0.8307, 0.6153], ["C", 0.9978, 0.3305, 0.6148], ["Si", 0.1664, 0.6658, 0.5718], ["Si", 0.3335, 0.9996, 0.5712], ["Si", 0.1664, 0.1669, 0.5713], ["Si", 0.333, 0.4995, 0.5718], ["Si", 0.4994, 0.8328, 0.5714], ["Si", 0.4994, 0.3331, 0.5714], ["Si", 0.6663, 0.6659, 0.5718], ["Si", 0.8334, 0.0002, 0.571], ["Si", 0.6665, 0.1663, 0.5717], ["Si", 0.8325, 0.4995, 0.5721], ["Si", 0.9994, 0.8324, 0.5716], ["Si", 0.9996, 0.3327, 0.5716], ["C", 0.1667, 0.5, 0.557], ["C", 0.3333, 0.8333, 0.557], ["C", 0.1667, 1.0, 0.557], ["C", 0.3333, 0.3333, 0.557], ["C", 0.5, 0.6667, 0.557], ["C", 0.5, 0.1667, 0.557], ["C", 0.6667, 0.5, 0.557], ["C", 0.8333, 0.8333, 0.557], ["C", 0.6667, 1.0, 0.557], ["C", 0.8333, 0.3333, 0.557], ["C", 0.0, 0.6667, 0.557], ["C", 0.0, 0.1667, 0.557], ["Si", 0.1667, 0.5, 0.5135], ["Si", 0.3333, 0.8333, 0.5135], ["Si", 0.1667, 1.0, 0.5135], ["Si", 0.3333, 0.3333, 0.5135], ["Si", 0.5, 0.6667, 0.5135], ["Si", 0.5, 0.1667, 0.5135], ["Si", 0.6667, 0.5, 0.5135], ["Si", 0.8333, 0.8333, 0.5135], ["Si", 0.6667, 1.0, 0.5135], ["Si", 0.8333, 0.3333, 0.5135], ["Si", 0.0, 0.6667, 0.5135], ["Si", 0.0, 0.1667, 0.5135], ["C", 0.1667, 0.6667, 0.4991], ["C", 0.3333, 0.0, 0.4991], ["C", 0.1667, 0.1667, 0.4991], ["C", 0.3333, 0.5, 0.4991], ["C", 0.5, 0.8333, 0.4991], ["C", 0.5, 0.3333, 0.4991], ["C", 0.6667, 0.6667, 0.4991], ["C", 0.8333, 0.0, 0.4991], ["C", 0.6667, 0.1667, 0.4991], ["C", 0.8333, 0.5, 0.4991], ["C", 0.0, 0.8333, 0.4991], ["C", 0.0, 0.3333, 0.4991], ["Si", 0.1667, 0.6667, 0.4557], ["Si", 0.3333, 0.0, 0.4557], ["Si", 0.1667, 0.1667, 0.4557], ["Si", 0.3333, 0.5, 0.4557], ["Si", 0.5, 0.8333, 0.4557], ["Si", 0.5, 0.3333, 0.4557], ["Si", 0.6667, 0.6667, 0.4557], ["Si", 0.8333, 0.0, 0.4557], ["Si", 0.6667, 0.1667, 0.4557], ["Si", 0.8333, 0.5, 0.4557], ["Si", 0.0, 0.8333, 0.4557], ["Si", 0.0, 0.3333, 0.4557], ["C", 1.0, 0.5, 0.4414], ["C", 0.1667, 0.8333, 0.4414], ["C", 0.0, 0.0, 0.4414], ["C", 0.1667, 0.3333, 0.4414], ["C", 0.3333, 0.6667, 0.4414], ["C", 0.3333, 0.1667, 0.4414], ["C", 0.5, 0.5, 0.4414], ["C", 0.6667, 0.8333, 0.4414], ["C", 0.5, 1.0, 0.4414], ["C", 0.6667, 0.3333, 0.4414], ["C", 0.8333, 0.6667, 0.4414], ["C", 0.8333, 0.1667, 0.4414], ["Si", 1.0, 0.5, 0.3979], ["Si", 0.1667, 0.8333, 0.3979], ["Si", 0.0, 0.0, 0.3979], ["Si", 0.1667, 0.3333, 0.3979], ["Si", 0.3333, 0.6667, 0.3979], ["Si", 0.3333, 0.1667, 0.3979], ["Si", 0.5, 0.5, 0.3979], ["Si", 0.6667, 0.8333, 0.3979], ["Si", 0.5, 1.0, 0.3979], ["Si", 0.6667, 0.3333, 0.3979], ["Si", 0.8333, 0.6667, 0.3979], ["Si", 0.8333, 0.1667, 0.3979], ["C", 0.1667, 0.6667, 0.3834], ["C", 0.3333, 0.0, 0.3834], ["C", 0.1667, 0.1667, 0.3834], ["C", 0.3333, 0.5, 0.3834], ["C", 0.5, 0.8333, 0.3834], ["C", 0.5, 0.3333, 0.3834], ["C", 0.6667, 0.6667, 0.3834], ["C", 0.8333, 0.0, 0.3834], ["C", 0.6667, 0.1667, 0.3834], ["C", 0.8333, 0.5, 0.3834], ["C", 0.0, 0.8333, 0.3834], ["C", 0.0, 0.3333, 0.3834], ["H", 0.1667, 0.6667, 0.3589], ["H", 0.3333, 0.0, 0.3589], ["H", 0.1667, 0.1667, 0.3589], ["H", 0.3333, 0.5, 0.3589], ["H", 0.5, 0.8333, 0.3589], ["H", 0.5, 0.3333, 0.3589], ["H", 0.6667, 0.6667, 0.3589], ["H", 0.8333, 0.0, 0.3589], ["H", 0.6667, 0.1667, 0.3589], ["H", 0.8333, 0.5, 0.3589], ["H", 0.0, 0.8333, 0.3589], ["H", 0.0, 0.3333, 0.3589], ["Si", 0.9984, 0.5011, 0.0013], ["Si", 0.1686, 0.8348, 1.0], ["Si", 0.0045, 0.0046, 0.9999], ["Si", 0.1672, 0.3361, 0.9987], ["Si", 0.333, 0.6672, 0.9999], ["Si", 0.3365, 0.1715, 0.0006], ["Si", 0.5038, 0.5016, 0.9995], ["Si", 0.6686, 0.8343, 0.9978], ["Si", 0.4996, 0.0027, 0.9992], ["Si", 0.6681, 0.3366, 0.0016], ["Si", 0.8345, 0.6668, 0.0], ["Si", 0.8334, 0.1678, 0.0003], ["C", 0.1679, 0.6682, 0.0145], ["C", 0.3343, 0.0022, 0.0142], ["C", 0.1685, 0.1704, 0.0142], ["C", 0.3355, 0.5015, 0.0135], ["C", 0.5014, 0.8353, 0.0128], ["C", 0.5017, 0.3363, 0.015], ["C", 0.6683, 0.6692, 0.0138], ["C", 0.8346, 0.0003, 0.0134], ["C", 0.6664, 0.1673, 0.0143], ["C", 0.8341, 0.5022, 0.0155], ["C", 0.0016, 0.8356, 0.0136], ["C", 0.0004, 0.3341, 0.0143], ["Si", 0.1671, 0.667, 0.0578], ["Si", 0.3335, 0.0003, 0.0576], ["Si", 0.1668, 0.1675, 0.0576], ["Si", 0.3337, 0.5, 0.0573], ["Si", 0.5004, 0.8336, 0.0571], ["Si", 0.5001, 0.3341, 0.058], ["Si", 0.6668, 0.6672, 0.0574], ["Si", 0.8333, 0.9995, 0.0573], ["Si", 0.6663, 0.1664, 0.0577], ["Si", 0.8333, 0.5004, 0.0582], ["Si", 0.0002, 0.8337, 0.0575], ["Si", 0.0001, 0.3331, 0.0576], ["C", 0.1667, 0.5, 0.0721], ["C", 0.3333, 0.8333, 0.0721], ["C", 0.1667, 1.0, 0.0721], ["C", 0.3333, 0.3333, 0.0721], ["C", 0.5, 0.6667, 0.0721], ["C", 0.5, 0.1667, 0.0721], ["C", 0.6667, 0.5, 0.0721], ["C", 0.8333, 0.8333, 0.0721], ["C", 0.6667, 1.0, 0.0721], ["C", 0.8333, 0.3333, 0.0721], ["C", 0.0, 0.6667, 0.0721], ["C", 0.0, 0.1667, 0.0721], ["Si", 0.1667, 0.5, 0.1156], ["Si", 0.3333, 0.8333, 0.1156], ["Si", 0.1667, 1.0, 0.1156], ["Si", 0.3333, 0.3333, 0.1156], ["Si", 0.5, 0.6667, 0.1156], ["Si", 0.5, 0.1667, 0.1156], ["Si", 0.6667, 0.5, 0.1156], ["Si", 0.8333, 0.8333, 0.1156], ["Si", 0.6667, 1.0, 0.1156], ["Si", 0.8333, 0.3333, 0.1156], ["Si", 0.0, 0.6667, 0.1156], ["Si", 0.0, 0.1667, 0.1156], ["C", 0.1667, 0.6667, 0.1301], ["C", 0.3333, 0.0, 0.1301], ["C", 0.1667, 0.1667, 0.1301], ["C", 0.3333, 0.5, 0.1301], ["C", 0.5, 0.8333, 0.1301], ["C", 0.5, 0.3333, 0.1301], ["C", 0.6667, 0.6667, 0.1301], ["C", 0.8333, 0.0, 0.1301], ["C", 0.6667, 0.1667, 0.1301], ["C", 0.8333, 0.5, 0.1301], ["C", 0.0, 0.8333, 0.1301], ["C", 0.0, 0.3333, 0.1301], ["Si", 0.1667, 0.6667, 0.1734], ["Si", 0.3333, 0.0, 0.1734], ["Si", 0.1667, 0.1667, 0.1734], ["Si", 0.3333, 0.5, 0.1734], ["Si", 0.5, 0.8333, 0.1734], ["Si", 0.5, 0.3333, 0.1734], ["Si", 0.6667, 0.6667, 0.1734], ["Si", 0.8333, 0.0, 0.1734], ["Si", 0.6667, 0.1667, 0.1734], ["Si", 0.8333, 0.5, 0.1734], ["Si", 0.0, 0.8333, 0.1734], ["Si", 0.0, 0.3333, 0.1734], ["C", 1.0, 0.5, 0.1877], ["C", 0.1667, 0.8333, 0.1877], ["C", 0.0, 0.0, 0.1877], ["C", 0.1667, 0.3333, 0.1877], ["C", 0.3333, 0.6667, 0.1877], ["C", 0.3333, 0.1667, 0.1877], ["C", 0.5, 0.5, 0.1877], ["C", 0.6667, 0.8333, 0.1877], ["C", 0.5, 1.0, 0.1877], ["C", 0.6667, 0.3333, 0.1877], ["C", 0.8333, 0.6667, 0.1877], ["C", 0.8333, 0.1667, 0.1877], ["Si", 1.0, 0.5, 0.2312], ["Si", 0.1667, 0.8333, 0.2312], ["Si", 0.0, 0.0, 0.2312], ["Si", 0.1667, 0.3333, 0.2312], ["Si", 0.3333, 0.6667, 0.2312], ["Si", 0.3333, 0.1667, 0.2312], ["Si", 0.5, 0.5, 0.2312], ["Si", 0.6667, 0.8333, 0.2312], ["Si", 0.5, 1.0, 0.2312], ["Si", 0.6667, 0.3333, 0.2312], ["Si", 0.8333, 0.6667, 0.2312], ["Si", 0.8333, 0.1667, 0.2312], ["C", 0.1667, 0.6667, 0.2457], ["C", 0.3333, 0.0, 0.2457], ["C", 0.1667, 0.1667, 0.2457], ["C", 0.3333, 0.5, 0.2457], ["C", 0.5, 0.8333, 0.2457], ["C", 0.5, 0.3333, 0.2457], ["C", 0.6667, 0.6667, 0.2457], ["C", 0.8333, 0.0, 0.2457], ["C", 0.6667, 0.1667, 0.2457], ["C", 0.8333, 0.5, 0.2457], ["C", 0.0, 0.8333, 0.2457], ["C", 0.0, 0.3333, 0.2457], ["H", 0.1667, 0.6667, 0.2703], ["H", 0.3333, 0.0, 0.2703], ["H", 0.1667, 0.1667, 0.2703], ["H", 0.3333, 0.5, 0.2703], ["H", 0.5, 0.8333, 0.2703], ["H", 0.5, 0.3333, 0.2703], ["H", 0.6667, 0.6667, 0.2703], ["H", 0.8333, 0.0, 0.2703], ["H", 0.6667, 0.1667, 0.2703], ["H", 0.8333, 0.5, 0.2703], ["H", 0.0, 0.8333, 0.2703], ["H", 0.0, 0.3333, 0.2703], ["O", 0.8879, 0.8792, 0.9102], ["Mg", 0.4637, 0.6308, 0.6973], ["Mg", 0.8415, 0.1708, 0.7524], ["Mg", 0.8051, 0.4231, 0.7502], ["Hf", 0.8232, 0.969, 0.697], ["O", 0.4957, 0.9908, 0.6675], ["O", 0.6853, 0.017, 0.7217], ["O", 0.3002, 0.5053, 0.9087], ["O", 0.6222, 0.6083, 0.9046], ["O", 0.2615, 0.1506, 0.7209], ["O", 0.1565, 0.3331, 0.6675], ["Hf", 0.8012, 0.6558, 0.7135], ["O", 0.5405, 0.0908, 0.7829], ["O", 0.7398, 0.0919, 0.9054], ["Mg", 0.3002, 0.5241, 0.7561], ["Hf", 0.8565, 0.0292, 0.931], ["Hf", 0.8987, 0.8888, 0.7689], ["O", 0.9108, 0.8689, 0.8143], ["O", 0.8231, 0.1581, 0.9627], ["Mg", 0.5802, 0.8421, 0.7493], ["O", 0.1242, 0.5281, 0.8501], ["O", 0.6694, 0.8325, 0.9594], ["O", 0.128, 0.505, 0.7299], ["O", 0.3393, 0.183, 0.9634], ["O", 0.0374, 0.1783, 0.9096], ["Hf", 0.45, 0.3237, 0.6995], ["O", 0.3924, 0.4457, 0.7251], ["O", 0.3288, 0.6617, 0.9613], ["O", 0.3179, 0.4453, 0.8422], ["O", 0.456, 0.0272, 0.8933], ["O", 0.3447, 0.6694, 0.6672], ["Mg", 0.4441, 0.8972, 0.8064], ["O", 0.6468, 0.4535, 0.7237], ["Hf", 0.659, 0.2498, 0.8139], ["O", 0.9987, 0.3993, 0.8985], ["O", 0.832, 0.6689, 0.6687], ["O", 0.6836, 0.7665, 0.7202], ["O", 0.1864, 0.6975, 0.9085], ["O", 0.4358, 0.5135, 0.7877], ["O", 0.6748, 0.8446, 0.6654], ["Hf", 0.7042, 0.4945, 0.9304], ["O", 0.6702, 0.3412, 0.9643], ["Mg", 0.3344, 0.8154, 0.6926], ["Hf", 0.5902, 0.9458, 0.8746], ["Hf", 0.4918, 0.6384, 0.8231], ["O", 0.8264, 0.3025, 0.7196], ["O", 0.2067, 0.9879, 0.9132], ["O", 0.735, 0.8855, 0.8618], ["Mg", 0.968, 0.5582, 0.8732], ["O", 0.502, 0.2275, 0.8412], ["O", 0.8372, 0.6603, 0.9624], ["Mg", 0.5435, 0.4549, 0.7629], ["Mg", 0.0007, 0.8044, 0.9343], ["O", 0.1465, 0.3167, 0.7834], ["O", 0.6861, 0.42, 0.787], ["Hf", 0.1506, 0.9791, 0.6941], ["O", 0.4417, 0.7854, 0.8463], ["O", 0.1191, 0.0017, 0.7723], ["O", 0.998, 0.502, 0.9641], ["O", 0.9927, 0.4818, 0.6671], ["Hf", 0.1584, 0.3534, 0.8737], ["Mg", 0.2987, 0.2993, 0.8098], ["Hf", 0.7998, 0.7397, 0.8756], ["Mg", 0.802, 0.2703, 0.8774], ["O", 0.1666, 0.3412, 0.9607], ["O", 0.2029, 0.0997, 0.8336], ["O", 0.2339, 0.8837, 0.7245], ["O", 0.1788, 0.8418, 0.6662], ["O", 0.5042, 0.1661, 0.7212], ["O", 0.9547, 0.8885, 0.7195], ["O", 0.636, 0.3112, 0.6675], ["Hf", 0.1214, 0.8936, 0.8164], ["O", 0.2745, 0.8828, 0.785], ["O", 0.8684, 0.3197, 0.7841], ["O", 0.4953, 0.4895, 0.6677], ["O", 0.2028, 0.5929, 0.7868], ["O", 0.8793, 0.6275, 0.9049], ["O", 0.8263, 0.4262, 0.8396], ["Hf", 0.1486, 0.694, 0.7542], ["O", 0.4837, 0.8139, 0.9113], ["O", 0.7626, 0.6744, 0.769], ["O", 0.5176, 0.5101, 0.9613], ["O", 0.9976, 0.9986, 0.6661], ["Hf", 0.2033, 0.1658, 0.9307], ["O", 0.9583, 0.7212, 0.8501], ["Mg", 0.2566, 0.7213, 0.8643], ["O", 0.9864, 0.1656, 0.7221], ["Hf", 0.3579, 0.0688, 0.7576], ["O", 0.381, 0.2474, 0.7746], ["O", 0.4947, 0.0088, 0.9609], ["O", 0.9502, 0.6197, 0.7329], ["Hf", 0.0559, 0.408, 0.8087], ["O", 0.0121, 0.6896, 0.7909], ["Hf", 0.8169, 0.6056, 0.8112], ["Mg", 0.1582, 0.1983, 0.7511], ["O", 0.8289, 0.1548, 0.6679], ["O", 0.6924, 0.109, 0.8421], ["Hf", 0.3337, 0.8906, 0.9283], ["O", 0.1718, 0.835, 0.9623], ["O", 0.3884, 0.7319, 0.7305], ["O", 0.8261, 0.0185, 0.7788], ["O", 0.298, 0.2548, 0.8907], ["Hf", 0.6502, 0.1589, 0.6948], ["Hf", 0.1315, 0.5036, 0.9331], ["Hf", 0.0267, 0.3626, 0.6977], ["O", 0.0019, 0.2384, 0.8417], ["Hf", 0.3369, 0.1055, 0.8678], ["O", 0.6961, 0.3343, 0.9063], ["Hf", 0.4882, 0.6466, 0.9312], ["Mg", 0.6669, 0.1841, 0.9381], ["O", 0.5467, 0.7997, 0.7927], ["Mg", 0.8477, 0.032, 0.8266], ["O", 0.2609, 0.8973, 0.8483], ["O", 0.6639, 0.6207, 0.8376], ["O", 0.0136, 0.0154, 0.9614], ["O", 0.3198, 0.1557, 0.6661]]}, "definitions": "The barrier for holes is the channel's valence edge less the insulator's, and that for electrons is the insulator's conduction edge less the channel's. By our own rule, the glass's valence edge passes over one filled level for every 20 anions, which in oxides usually puts it 0.2 to 0.7 eV under the highest, and with nitrogen can put it further. Its conduction edge passes over up to as many empty levels that are spread over fewer than ten atoms.", "run_times": ["r²SCAN and HSE06 on the channel's crystal (8 atoms): 8 s on 16 vCPUs (Intel Xeon).", "melt, quench and vibrations of the glass with PET-MAD, 6 runs (104 atoms): 1,534 to 2,556 s each on 4 vCPUs (AMD EPYC).", "r²SCAN relaxation of the glass in the DFT code, 6 runs (104 atoms): 89 to 651 s each on 16 vCPUs (AMD EPYC, Intel Xeon).", "levels of the glass in the DFT code, once with HSE06 and twice with dielectric-dependent PBE0, 6 runs (104 atoms): 507 to 1,567 s each on 16 vCPUs (AMD EPYC, Intel Xeon).", "melt and quench of the insulator on the channel with PET-MAD, 10 runs (284 atoms): 724 to 2,176 s each on 16 vCPUs (AMD EPYC, Intel Xeon).", "r²SCAN relaxation of the stack in the DFT code, 10 runs (380 atoms): 258 to 568 s each on 16 vCPUs (AMD EPYC, Intel Xeon)."]}